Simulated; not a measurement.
{"material": "TaCr₂ on β-Ga₂O₃(001)", "family": "contacts to zinc oxide and gallium oxide", "design": {"semiconductor": "beta-Ga2O3", "face": "(001)", "contact": "TaCr2"}, "name": "TaCr₂ on β-Ga₂O₃(001)", "semiconductor": "beta-Ga2O3", "semiconductor_face": "(001)", "contact": "TaCr2", "contact_structure": "relaxed from COD 1527318", "contact_space_group": "P6_3/mmc", "spin": "none, so any magnetic order is left out", "terminating_element": null, "segregated_element": null, "method": "Periodic cells of alternating semiconductor and contact, each with two interfaces and its own orientation of the contact, which takes the strain. The learned potential PET-MAD chose each cell's endings and arrangement. The DFT code then relaxed all but the semiconductor's middle in r²SCAN (PAW, 480 eV). A barrier joins r²SCAN's Fermi level to the bulk's HSE06 band edges through the electrostatic potential in that middle. It and the interface energy are means of the cell's two interfaces. The interface energy is against the bulk semiconductor and the strained contact, whose strain energy is the learned potential's, at the chemical potentials given, which are in the middle of any range that is left free, and against the pure element for any added atoms. That with no reservoir has each cell at the potentials that favour it least, of those that the two crystals allow. A relaxation has settled once its forces are under 0.12 eV/Å and the next step promises under 0.03 eV, or once they are under 0.35 eV/Å and two steps have gained under 0.03 eV.", "check_against_measurements": {"summary": "This method failed its comparison with measurements on such contacts. Against published electron barriers of 28 contacts on ZnO and β-Ga₂O₃, it was 0.57 eV off (root mean square), and 0.28 eV too low on average. The difference between two contacts was 0.75 eV off, which is worse than the 0.25 eV of predicting none, as it makes barriers vary with the metal far more than measured ones do. Compounds and interface energies are unchecked. That comparison came before the search was made to favour stoichiometric faces, and a rerun of most of its cases was still worse than predicting none. The calculated gaps of ZnO and β-Ga₂O₃ are only 2.50 and 4.19 eV, against a measured 3.35 (as quoted in Allen's thesis, University of Canterbury, 2008) and 4.88 (as quoted by Mock et al., Physical Review B 96, 245205, 2017), so hole barriers are probably too low. So these values are this method's, and aren't known to be a real contact's.", "properties": {}}, "notes": ["with one cell, the barrier is that of the arrangement found, and another search could give a different one", "every interface is clean and at 0 K; the search lets the outer 3 to 4 Å of each crystal mix, which for a reactive metal can take up most or all of the contact, as that may be only 11 Å thick", "the search is short and can miss the lowest arrangement, and the barriers have no image lowering or band bending", "the k-mesh is shifted to leave out the zone's centre, so states at a band's very edge aren't sampled; a negative barrier means that the Fermi level lies in the band, and its size is rough", "in choosing the cells, any more or less O than a stoichiometric face has was priced at whichever end of the semiconductor's range of chemical potentials favours it least"], "caution": "Some of these results are doubtful; see the notes after them.", "electron_barrier_eV": 0.09, "hole_barrier_eV": 4.09, "hse06_band_gap_eV": 4.19, "interface_energy_J_per_m2": 0.58, "interface_energy_with_no_reservoir_J_per_m2": 1.62, "values_are": "means over the cells", "cells_without_a_result": 0, "barrier_standard_error_eV": 0.27, "barrier_standard_error_is": "from the 0.27 eV by which such a contact's cells usually scatter", "chemical_potentials_against_the_elements_eV": {"Ga": -2.61, "O": -1.74, "Ta": -0.16, "Cr": -0.08}, "cells": [{"contact_face": "(10-10)", "contact_strains_percent": [0.9, -5.2], "area_angstrom2": 74.5, "formula": "Cr52Ga66O104Ta32", "electron_barrier_eV": 0.09, "hole_barrier_eV": 4.09, "interface_energy_J_per_m2": 0.58, "k_mesh": [4, 4, 1], "largest_force_eV_per_angstrom": 0.177, "relaxation_settled": true, "thickest_mixed_layer_angstrom": 0.5, "contact_atoms": 84, "contact_atoms_over_3.6_angstrom_from_the_semiconductors": 52, "structure_from_the_learned_potential": {"lattice_angstrom": [[4.557, 6.128, 0.0], [-7.596, 6.128, 0.0], [2.53, 0.11, 39.647]], "species": ["Cr", "Cr", "Cr", "Cr", "Cr", "Cr", "Cr", "Cr", "Ta", "Ta", "Ta", "Cr", "Ta", "Cr", "O", "Ta", "Cr", "Ta", "Ta", "Ta", "Cr", "Ga", "O", "O", "O", "O", "O", "O", "O", "Ga", "Ga", "Ga", "O", "O", "Ga", "O", "O", "Ga", "Ga", "Ga", "Ga", "O", "O", "O", "O", "O", "O", "O", "O", "Ga", "Ga", "Ga", "Ga", "O", "O", "O", "O", "Ga", "Ga", "Ga", "Ga", "O", "O", "O", "O", "O", "O", "O", "O", "Ga", "Ga", "Ga", "Ga", "O", "O", "O", "O", "Ga", "Ga", "Ga", "Ga", "O", "O", "O", "O", "O", "O", "O", "O", "Ga", "Ga", "Ga", "Ga", "O", "O", "O", "O", "Ga", "Ga", "Ga", "Ga", "O", "O", "O", "O", "O", "O", "O", "O", "Ga", "Ga", "Ga", "Ga", "O", "O", "O", "O", "Ga", "Ga", "Ga", "Ga", "O", "O", "O", "O", "O", "O", "O", "O", "Ga", "Ga", "Ga", "Ga", "O", "O", "O", "O", "Ga", "Ga", "Ga", "Ga", "O", "O", "O", "O", "O", "O", "O", "O", "Ga", "Ga", "Ga", "Ga", "O", "O", "O", "O", "Ga", "Ga", "Ga", "Ga", "O", "O", "O", "O", "O", "O", "O", "O", "Ga", "Ga", "Ga", "Ga", "O", "O", "O", "Ga", "O", "Ga", "Ga", "Ga", "O", "O", "O", "O", "O", "O", "O", "Ga", "Ta", "Cr", "Ta", "Ta", "Cr", "Ta", "O", "Ta", "Cr", "Ta", "Cr", "Ta", "Ta", "Cr", "Cr", "Cr", "Cr", "Cr", "Cr", "Cr", "Cr", "Cr", "Cr", "Cr", "Cr", "Ta", "Ta", "Ta", "Ta", "Cr", "Cr", "Cr", "Cr", "Ta", "Ta", "Ta", "Ta", "Cr", "Cr", "Cr", "Cr", "Cr", "Cr", "Cr", "Cr", "Cr", "Cr", "Cr", "Cr", "Ta", "Ta", "Ta", "Ta", "Cr", "Cr", "Cr", "Cr", "Ta", "Ta", "Ta", "Ta", "Cr", "Cr", "Cr", "Cr"], "cartesian_positions_angstrom": [[3.215, 4.574, -15.542], [0.896, 1.515, -15.527], [-2.869, 4.541, -15.464], [-0.585, 7.707, -15.448], [1.044, 3.79, -14.832], [-4.591, 8.405, -14.767], [-0.799, 5.309, -14.745], [-2.641, 6.936, -14.71], [1.505, 6.438, -14.296], [-4.959, 5.789, -14.282], [-1.264, 2.69, -14.131], [4.299, 6.116, -14.111], [-2.17, 9.651, -13.896], [0.572, 9.148, -13.872], [-6.424, 5.486, -12.991], [2.736, 4.206, -12.86], [-3.368, 7.635, -12.726], [-2.681, 5.003, -12.6], [-0.65, 7.118, -12.578], [-6.37, 7.68, -12.578], [-0.096, 4.589, -12.542], [2.941, 7.033, -12.214], [-3.162, 9.581, -11.955], [-4.149, 3.765, -11.951], [1.364, 3.458, -11.587], [-3.036, 6.284, -10.874], [-0.002, 6.262, -10.829], [-6.116, 6.736, -10.785], [3.024, 6.083, -10.616], [-1.446, 3.462, -10.389], [0.154, 9.445, -10.173], [-2.927, 9.465, -10.102], [-1.399, 8.426, -10.135], [1.648, 8.432, -9.916], [1.506, 3.16, -9.744], [-4.438, 8.5, -9.736], [-0.126, 2.358, -9.638], [-4.543, 6.582, -9.606], [-1.519, 6.526, -9.532], [1.522, 6.564, -9.479], [-0.015, 0.466, -9.461], [-4.555, 4.717, -8.977], [-2.907, 10.845, -8.912], [-1.526, 4.698, -8.867], [1.499, 4.693, -8.76], [-3.021, 6.753, -8.185], [0.0, 6.764, -8.174], [-6.044, 6.759, -8.125], [3.045, 6.699, -8.067], [-3.014, 4.852, -7.451], [-6.059, 4.855, -7.438], [-0.022, 4.855, -7.395], [3.009, 4.88, -7.319], [-1.52, 9.048, -7.26], [-3.038, 2.94, -7.187], [-4.568, 9.089, -7.113], [0.025, 2.954, -7.056], [-3.038, 8.079, -6.827], [-1.514, 1.972, -6.808], [0.002, 8.09, -6.816], [-6.068, 8.056, -6.76], [-3.016, 11.313, -6.283], [-4.542, 5.172, -6.31], [1.485, 5.26, -6.242], [-1.529, 5.229, -6.276], [-0.008, 7.633, -5.059], [-1.521, 1.486, -5.049], [-3.038, 7.622, -5.065], [-6.069, 7.568, -5.023], [-3.038, 10.878, -4.484], [-4.557, 4.751, -4.484], [1.519, 4.751, -4.484], [-1.519, 4.751, -4.484], [0.0, 3.757, -4.196], [-4.557, 9.885, -4.196], [-3.038, 3.757, -4.196], [-1.519, 9.885, -4.196], [0.0, 1.848, -3.866], [-4.557, 7.976, -3.866], [1.519, 7.976, -3.866], [-1.519, 7.976, -3.866], [-3.038, 12.213, -3.178], [-4.557, 6.085, -3.178], [1.519, 6.085, -3.178], [-1.519, 6.085, -3.178], [0.0, 8.141, -2.462], [-1.519, 2.013, -2.462], [-3.038, 8.141, -2.462], [-6.076, 8.141, -2.462], [0.0, 6.251, -1.775], [3.038, 6.251, -1.775], [-3.038, 6.251, -1.775], [-6.076, 6.251, -1.775], [0.0, 4.341, -1.445], [3.038, 4.341, -1.445], [-3.038, 4.341, -1.445], [-1.519, 10.469, -1.445], [0.0, 9.476, -1.156], [-1.519, 3.348, -1.156], [-3.038, 9.476, -1.156], [1.519, 3.348, -1.156], [0.0, 0.476, -0.616], [-4.557, 6.604, -0.616], [1.519, 6.604, -0.616], [-1.519, 6.604, -0.616], [0.0, 9.008, 0.616], [-1.519, 2.88, 0.616], [-3.038, 9.008, 0.616], [1.519, 2.88, 0.616], [0.0, 0.008, 1.156], [-4.557, 6.136, 1.156], [1.519, 6.136, 1.156], [-1.519, 6.136, 1.156], [0.0, 5.143, 1.445], [3.038, 5.143, 1.445], [-3.038, 5.143, 1.445], [-6.076, 5.143, 1.445], [0.0, 3.233, 1.775], [-4.557, 9.361, 1.775], [-3.038, 3.233, 1.775], [-1.519, 9.361, 1.775], [0.0, 1.343, 2.462], [-4.557, 7.471, 2.462], [1.519, 7.471, 2.462], [-1.519, 7.471, 2.462], [0.0, 9.527, 3.178], [-1.519, 3.399, 3.178], [-3.038, 9.527, 3.178], [1.519, 3.399, 3.178], [0.0, 7.636, 3.866], [-1.519, 1.509, 3.866], [-3.038, 7.636, 3.866], [-6.076, 7.636, 3.866], [0.0, 5.727, 4.196], [3.038, 5.727, 4.196], [-3.038, 5.727, 4.196], [-6.076, 5.727, 4.196], [-4.557, 4.734, 4.484], [-1.519, 4.734, 4.484], [-3.038, 10.861, 4.484], [1.519, 4.734, 4.484], [-0.003, 1.894, 5.051], [-4.56, 8.011, 5.044], [1.519, 7.982, 5.067], [-1.511, 8.001, 5.038], [-4.552, 4.249, 6.267], [-1.521, 4.274, 6.286], [-3.036, 10.394, 6.267], [1.508, 4.32, 6.304], [-1.512, 7.525, 6.782], [-4.563, 7.511, 6.792], [0.006, 1.419, 6.802], [1.524, 7.528, 6.827], [-6.088, 6.522, 7.097], [-3.031, 6.538, 7.11], [3.051, 6.558, 7.197], [0.002, 6.553, 7.223], [3.047, 4.629, 7.395], [-1.508, 10.746, 7.388], [-0.009, 4.634, 7.421], [-3.055, 4.64, 7.402], [-4.582, 8.877, 8.082], [-1.51, 8.856, 8.106], [0.008, 2.754, 8.166], [-3.032, 2.743, 8.172], [-3.1, 10.884, 8.824], [-4.534, 4.801, 8.837], [-1.493, 4.78, 8.857], [1.546, 4.785, 9.009], [-3.076, 8.984, 9.427], [0.017, 9.077, 9.506], [-1.505, 2.948, 9.525], [1.539, 2.881, 9.541], [-6.097, 7.096, 9.732], [-3.048, 7.097, 9.788], [3.013, 7.201, 9.918], [4.522, 6.171, 9.968], [0.006, 7.164, 10.026], [-1.529, 6.17, 10.052], [1.533, 6.141, 10.262], [-4.577, 6.042, 10.287], [-1.558, 9.495, 10.596], [-4.542, 8.991, 10.725], [0.03, 3.284, 10.857], [-3.015, 3.194, 10.855], [-1.691, 5.564, 11.821], [-3.009, 12.048, 11.825], [1.804, 6.253, 12.153], [-1.575, 8.533, 12.177], [-4.496, 7.926, 12.462], [-3.333, 4.645, 12.489], [-2.517, 2.149, 12.641], [-0.536, 4.102, 12.652], [0.556, 1.538, 12.669], [-5.863, 5.123, 12.701], [-4.384, 10.017, 12.958], [3.502, 5.808, 13.724], [0.77, 6.196, 13.915], [-1.934, 6.57, 13.906], [-2.939, 9.366, 14.057], [-0.156, 8.946, 14.254], [1.765, 3.545, 14.278], [-6.233, 7.034, 14.7], [-4.256, 5.518, 14.726], [-0.583, 2.344, 14.742], [-2.429, 3.964, 14.758], [1.93, 7.702, 15.441], [-4.082, 7.789, 15.454], [-1.855, 10.851, 15.449], [-0.363, 4.723, 15.46], [-0.167, 7.009, 16.222], [-3.96, 10.09, 16.238], [-2.014, 8.523, 16.245], [1.74, 5.456, 16.214], [-4.226, 3.557, 16.964], [-0.463, 0.445, 16.81], [-2.502, 5.883, 16.869], [1.253, 2.78, 16.977], [-5.279, 6.253, 16.904], [-1.487, 3.16, 16.934], [-1.095, 7.779, 18.365], [2.691, 4.693, 18.352], [-3.86, 8.119, 18.353], [-0.079, 5.062, 18.361], [-2.136, 10.485, 18.347], [1.671, 7.392, 18.353], [-6.229, 6.973, 19.061], [-2.419, 3.925, 19.082], [-4.333, 5.491, 19.066], [-0.557, 2.404, 19.075], [3.825, 6.223, 19.778], [0.048, 9.305, 19.817], [1.549, 3.165, 19.801], [-2.233, 6.236, 19.793], [-2.041, 8.553, 20.526], [1.728, 5.482, 20.527], [-3.942, 10.043, 20.515], [-0.129, 6.995, 20.539], [-6.139, 5.049, 21.236], [-2.36, 2.002, 21.256], [-4.411, 7.409, 21.222], [-0.616, 4.341, 21.252], [0.41, 1.623, 21.223], [-3.372, 4.71, 21.25], [-2.991, 9.28, 22.651], [0.798, 6.241, 22.719], [1.816, 3.524, 22.676], [-1.938, 6.619, 22.637], [3.539, 5.848, 22.624], [-0.215, 8.954, 22.776], [-0.537, 2.377, 23.374], [-4.301, 5.452, 23.352], [-6.259, 7.012, 23.331], [-2.415, 3.941, 23.422]]}, "structure_relaxed_in_r2scan": {"lattice_angstrom": [[4.557, 6.128, 0.0], [-7.596, 6.128, 0.0], [2.485, 0.273, 39.656]], "species": ["Cr", "Cr", "Cr", "Cr", "Cr", "Cr", "Cr", "Cr", "Ta", "Ta", "Ta", "Cr", "Ta", "Cr", "O", "Ta", "Cr", "Ta", "Ta", "Ta", "Cr", "Ga", "O", "O", "O", "O", "O", "O", "O", "Ga", "Ga", "Ga", "O", "O", "Ga", "O", "O", "Ga", "Ga", "Ga", "Ga", "O", "O", "O", "O", "O", "O", "O", "O", "Ga", "Ga", "Ga", "Ga", "O", "O", "O", "O", "Ga", "Ga", "Ga", "Ga", "O", "O", "O", "O", "O", "O", "O", "O", "Ga", "Ga", "Ga", "Ga", "O", "O", "O", "O", "Ga", "Ga", "Ga", "Ga", "O", "O", "O", "O", "O", "O", "O", "O", "Ga", "Ga", "Ga", "Ga", "O", "O", "O", "O", "Ga", "Ga", "Ga", "Ga", "O", "O", "O", "O", "O", "O", "O", "O", "Ga", "Ga", "Ga", "Ga", "O", "O", "O", "O", "Ga", "Ga", "Ga", "Ga", "O", "O", "O", "O", "O", "O", "O", "O", "Ga", "Ga", "Ga", "Ga", "O", "O", "O", "O", "Ga", "Ga", "Ga", "Ga", "O", "O", "O", "O", "O", "O", "O", "O", "Ga", "Ga", "Ga", "Ga", "O", "O", "O", "O", "Ga", "Ga", "Ga", "Ga", "O", "O", "O", "O", "O", "O", "O", "O", "Ga", "Ga", "Ga", "Ga", "O", "O", "O", "Ga", "O", "Ga", "Ga", "Ga", "O", "O", "O", "O", "O", "O", "O", "Ga", "Ta", "Cr", "Ta", "Ta", "Cr", "Ta", "O", "Ta", "Cr", "Ta", "Cr", "Ta", "Ta", "Cr", "Cr", "Cr", "Cr", "Cr", "Cr", "Cr", "Cr", "Cr", "Cr", "Cr", "Cr", "Ta", "Ta", "Ta", "Ta", "Cr", "Cr", "Cr", "Cr", "Ta", "Ta", "Ta", "Ta", "Cr", "Cr", "Cr", "Cr", "Cr", "Cr", "Cr", "Cr", "Cr", "Cr", "Cr", "Cr", "Ta", "Ta", "Ta", "Ta", "Cr", "Cr", "Cr", "Cr", "Ta", "Ta", "Ta", "Ta", "Cr", "Cr", "Cr", "Cr"], "cartesian_positions_angstrom": [[3.219, 4.516, -15.527], [0.924, 1.446, -15.53], [-2.858, 4.48, -15.474], [-0.538, 7.671, -15.455], [1.056, 3.735, -14.822], [-4.526, 8.34, -14.79], [-0.732, 5.254, -14.748], [-2.6, 6.865, -14.735], [1.525, 6.427, -14.292], [-4.916, 5.746, -14.232], [-1.233, 2.622, -14.157], [4.32, 6.083, -14.13], [-2.21, 9.595, -13.932], [0.596, 9.107, -13.899], [-6.417, 5.412, -12.968], [2.707, 4.116, -12.902], [-3.219, 7.496, -12.717], [-2.614, 4.962, -12.635], [-0.644, 7.1, -12.601], [-6.342, 7.599, -12.603], [-0.064, 4.568, -12.531], [2.926, 7.01, -12.198], [-3.203, 9.479, -11.964], [-4.147, 3.75, -11.97], [1.359, 3.399, -11.588], [-3.039, 6.323, -10.836], [0.004, 6.294, -10.781], [-6.117, 6.717, -10.744], [3.024, 6.118, -10.58], [-1.441, 3.467, -10.412], [0.145, 9.466, -10.19], [-2.952, 9.465, -10.117], [-1.407, 8.459, -10.063], [1.639, 8.464, -9.878], [1.496, 3.162, -9.751], [-4.451, 8.507, -9.676], [-0.132, 2.368, -9.6], [-4.538, 6.584, -9.618], [-1.524, 6.541, -9.541], [1.506, 6.59, -9.486], [-0.014, 0.474, -9.46], [-4.556, 4.722, -8.94], [-2.94, 10.836, -8.88], [-1.515, 4.714, -8.828], [1.503, 4.694, -8.743], [-3.02, 6.76, -8.147], [0.009, 6.774, -8.136], [-6.061, 6.757, -8.085], [3.038, 6.712, -8.043], [-3.009, 4.869, -7.461], [-6.058, 4.867, -7.445], [-0.026, 4.874, -7.407], [3.012, 4.886, -7.344], [-1.519, 9.068, -7.182], [-3.036, 2.962, -7.118], [-4.569, 9.099, -7.046], [0.021, 2.972, -7.001], [-3.041, 8.087, -6.825], [-1.513, 1.98, -6.812], [0.005, 8.099, -6.813], [-6.073, 8.066, -6.758], [-3.02, 11.317, -6.264], [-4.542, 5.18, -6.287], [1.491, 5.258, -6.228], [-1.528, 5.238, -6.25], [-0.005, 7.646, -5.036], [-1.52, 1.503, -5.028], [-3.038, 7.635, -5.041], [-6.071, 7.586, -5.001], [-3.038, 10.878, -4.484], [-4.557, 4.751, -4.484], [1.519, 4.751, -4.484], [-1.519, 4.751, -4.484], [0.0, 3.757, -4.196], [-4.557, 9.885, -4.196], [-3.038, 3.757, -4.196], [-1.519, 9.885, -4.196], [0.0, 1.848, -3.866], [-4.557, 7.976, -3.866], [1.519, 7.976, -3.866], [-1.519, 7.976, -3.866], [-3.038, 12.213, -3.178], [-4.557, 6.085, -3.178], [1.519, 6.085, -3.178], [-1.519, 6.085, -3.178], [0.0, 8.141, -2.462], [-1.519, 2.013, -2.462], [-3.038, 8.141, -2.462], [-6.076, 8.141, -2.462], [0.0, 6.251, -1.775], [3.038, 6.251, -1.775], [-3.038, 6.251, -1.775], [-6.076, 6.251, -1.775], [0.0, 4.341, -1.445], [3.038, 4.341, -1.445], [-3.038, 4.341, -1.445], [-1.519, 10.469, -1.445], [0.0, 9.476, -1.156], [-1.519, 3.348, -1.156], [-3.038, 9.476, -1.156], [1.519, 3.348, -1.156], [0.0, 0.476, -0.616], [-4.557, 6.604, -0.616], [1.519, 6.604, -0.616], [-1.519, 6.604, -0.616], [0.0, 9.008, 0.616], [-1.519, 2.88, 0.616], [-3.038, 9.008, 0.616], [1.519, 2.88, 0.616], [0.0, 0.008, 1.156], [-4.557, 6.136, 1.156], [1.519, 6.136, 1.156], [-1.519, 6.136, 1.156], [0.0, 5.143, 1.445], [3.038, 5.143, 1.445], [-3.038, 5.143, 1.445], [-6.076, 5.143, 1.445], [0.0, 3.233, 1.775], [-4.557, 9.361, 1.775], [-3.038, 3.233, 1.775], [-1.519, 9.361, 1.775], [0.0, 1.343, 2.462], [-4.557, 7.471, 2.462], [1.519, 7.471, 2.462], [-1.519, 7.471, 2.462], [0.0, 9.527, 3.178], [-1.519, 3.399, 3.178], [-3.038, 9.527, 3.178], [1.519, 3.399, 3.178], [0.0, 7.636, 3.866], [-1.519, 1.509, 3.866], [-3.038, 7.636, 3.866], [-6.076, 7.636, 3.866], [0.0, 5.727, 4.196], [3.038, 5.727, 4.196], [-3.038, 5.727, 4.196], [-6.076, 5.727, 4.196], [-4.557, 4.734, 4.484], [-1.519, 4.734, 4.484], [-3.038, 10.861, 4.484], [1.519, 4.734, 4.484], [-0.002, 1.87, 5.034], [-4.559, 7.992, 5.023], [1.518, 7.969, 5.038], [-1.513, 7.984, 5.005], [-4.55, 4.238, 6.239], [-1.518, 4.262, 6.26], [-3.042, 10.4, 6.253], [1.513, 4.308, 6.284], [-1.515, 7.498, 6.76], [-4.563, 7.499, 6.796], [0.009, 1.404, 6.814], [1.523, 7.515, 6.818], [-6.084, 6.5, 7.033], [-3.034, 6.504, 7.028], [3.046, 6.537, 7.12], [0.004, 6.519, 7.142], [3.044, 4.617, 7.424], [-1.507, 10.724, 7.402], [-0.006, 4.603, 7.428], [-3.055, 4.615, 7.409], [-4.577, 8.864, 8.061], [-1.523, 8.835, 8.028], [0.016, 2.743, 8.143], [-3.025, 2.723, 8.132], [-3.092, 10.881, 8.823], [-4.542, 4.775, 8.79], [-1.498, 4.773, 8.822], [1.565, 4.776, 8.974], [-3.095, 8.943, 9.405], [0.036, 9.048, 9.468], [-1.486, 2.94, 9.558], [1.524, 2.868, 9.601], [-6.08, 7.079, 9.679], [-3.078, 7.053, 9.693], [3.042, 7.174, 9.837], [4.554, 6.155, 10.022], [0.025, 7.137, 9.93], [-1.534, 6.191, 10.009], [1.556, 6.156, 10.239], [-4.576, 6.032, 10.298], [-1.565, 9.333, 10.474], [-4.526, 8.952, 10.734], [0.009, 3.292, 10.832], [-3.013, 3.159, 10.809], [-1.715, 5.636, 11.77], [-2.979, 12.155, 11.882], [1.774, 6.294, 12.121], [-1.463, 8.727, 12.18], [-4.414, 7.996, 12.548], [-3.316, 4.639, 12.421], [-2.553, 2.196, 12.691], [-0.533, 4.236, 12.702], [0.334, 1.777, 12.818], [-5.777, 5.412, 12.802], [-4.347, 10.112, 12.934], [3.479, 5.892, 13.716], [0.783, 6.286, 13.987], [-1.938, 6.677, 13.914], [-2.937, 9.47, 14.104], [-0.187, 9.099, 14.286], [1.783, 3.634, 14.274], [-6.232, 7.132, 14.788], [-4.238, 5.647, 14.771], [-0.581, 2.442, 14.741], [-2.446, 4.074, 14.753], [1.892, 7.806, 15.466], [-4.075, 7.917, 15.508], [-1.854, 10.967, 15.501], [-0.358, 4.836, 15.474], [-0.195, 7.12, 16.253], [-3.978, 10.218, 16.268], [-2.017, 8.631, 16.272], [1.725, 5.562, 16.249], [-4.225, 3.668, 17.006], [-0.484, 0.544, 16.837], [-2.519, 5.978, 16.868], [1.24, 2.884, 16.982], [-5.294, 6.363, 16.973], [-1.496, 3.256, 16.925], [-1.113, 7.884, 18.383], [2.672, 4.809, 18.369], [-3.872, 8.232, 18.372], [-0.099, 5.171, 18.38], [-2.151, 10.586, 18.382], [1.66, 7.503, 18.381], [-6.243, 7.09, 19.086], [-2.422, 4.035, 19.096], [-4.34, 5.605, 19.084], [-0.57, 2.517, 19.076], [3.811, 6.329, 19.806], [0.039, 9.416, 19.829], [1.532, 3.274, 19.817], [-2.247, 6.342, 19.817], [-2.05, 8.65, 20.548], [1.695, 5.593, 20.551], [-3.96, 10.148, 20.536], [-0.145, 7.096, 20.569], [-6.148, 5.151, 21.253], [-2.378, 2.114, 21.27], [-4.416, 7.512, 21.241], [-0.632, 4.444, 21.268], [0.41, 1.727, 21.245], [-3.387, 4.82, 21.277], [-3.012, 9.384, 22.66], [0.786, 6.341, 22.725], [1.814, 3.637, 22.693], [-1.954, 6.735, 22.675], [3.521, 5.957, 22.639], [-0.224, 9.06, 22.788], [-0.541, 2.508, 23.366], [-4.311, 5.541, 23.372], [-6.286, 7.1, 23.334], [-2.447, 4.062, 23.433]]}}], "notes_on_the_results": {"notes": ["at electron barriers under 0.31 eV the Fermi level is inside r²SCAN's own conduction band, whose electrons may hold the barrier up", "the search could add or remove atoms at the chemical potentials given, as if from a reservoir, and the interface energy includes what that gained; had the two crystals been their only source, with pure elements left over, the same cells would give 1.62 J/m², or less if those elements reacted in turn", "the valence edge is the highest level on the k-mesh, without spin–orbit coupling, so the gap and the hole barrier may be a little over this method's converged values"]}, "run_times": ["structure search with the learned potential PET-MAD (254 atoms): 1,476 s on 16 vCPUs (AMD EPYC).", "r²SCAN relaxation (254 atoms): 1,352 s on 16 vCPUs (AMD EPYC).", "r²SCAN single point (254 atoms): 1,117 s on 60 vCPUs (AMD EPYC)."]}